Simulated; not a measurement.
{"formula": "C13H9Cu2N3O4", "space_group": "Pc", "property": "relaxed structure and formation energy", "method": {"name": "r²SCAN+rVV10", "program": "dft", "known_error": "On molecular and organic crystals with hydrogen in our tests, none with a Hubbard U, it put 14 formation energies 0.1 eV per atom below their measured enthalpies, and made volumes 5% too small, on average. Its competing phases and elements may have used any of our builds. Put on one zero, their energies agreed within 0.13 meV per atom in nine of ten, but about one magnetic run in fifty ended in another state."}, "notes": ["The hull is built from a list of measured and predicted phases of these elements, in the same method. Most of those were relaxed by a learned potential and then loosely by DFT, which in a few left the potential's cell as it was.", "In our tests the cohesive energies of 22 transition metals missed by 0.4 eV per atom on average, and a compound carries its elements' errors in proportion.", "The formation energy leaves out zero-point energy, which matters with so much hydrogen.", "An organic compound can lie far above the hull and still keep, since its bonds change only over high barriers.", "The groups are judged by their atoms' distances, and leave out bonds to metals.", "A label such as Cu1 counts that element's sites, in the structure's order.", "The formation energy is relative to fcc Cu, graphite, O₂ molecules, N₂ molecules and H₂ molecules.", "Our list of phases has no other structure of this formula, so none was compared.", "r²SCAN binds monovalent Cu in oxides too weakly against divalent Cu and the metal, by about 0.1 eV for each Cu atom in our test against measurement. So it makes Cu₂O unstable against CuO and Cu, though the real one is stable.", "r²SCAN+rVV10 puts Cu's and Ag's filled d levels too high, so such a compound's gap is typically 0.6 to 1.1 eV too narrow, and can close."], "caution": "Some of these results are doubtful; see the notes after them.", "values": {"formation_energy_eV_per_atom": -0.224, "energy_above_hull_meV_per_atom": 237, "cohesive_energy_eV_per_atom": 5.23, "band_gap_eV": 1.62, "gap_is_direct": true, "least_direct_gap_eV": 1.62, "density_g_per_cm3": 2.11, "volume_Å3_per_atom": 10.1, "magnetic_order": "none", "covalent_groups_of_non_metals_per_formula_unit": {"CN": 1, "C6H5NO2": 1, "C6H4NO2": 1}, "dimensions_of_bonding": 3, "is_polar": true, "nearest_neighbours_Å": {"C–H": 1.08, "O–H": 1.1, "C–N": 1.17, "C–O": 1.23, "C–C": 1.38, "Cu–C": 1.8, "Cu–N": 1.8}, "neighbours": {"Cu1": "1 C at 1.80 Å, 1 N at 1.93 Å and 1 O at 2.06 Å [CuCNO, flat, with angles of 97, 114 and 149°]", "Cu2": "2 N at 1.80 and 1.88 Å (158° apart) and 1 O at 2.20 Å [CuN₂O, flat, with angles of 98, 104 and 158°]", "C1": "1 N at 1.17 Å and 1 Cu at 1.80 Å (N–C–Cu 178°)", "C2, C5, C11 and C13": "1 H at 1.08 Å, 1 N at 1.34 to 1.35 Å and 1 C at 1.38 Å (N–C–C 122 to 123°)", "C3, C6, C9 and C12": "1 H at 1.08 Å and 2 C at 1.38 to 1.39 Å (C–C–C 119°)", "C4 and C10": "3 C at 1.39 to 1.50 Å", "C7 and C8": "2 O at 1.23 to 1.30 Å (124 to 125° apart) and 1 C at 1.49 to 1.50 Å", "O1 and O4": "1 C at 1.23 to 1.25 Å and 1 Cu at 2.06 to 2.20 Å (C–O–Cu 140°)", "O2": "1 H at 1.10 Å and 1 C at 1.30 Å", "O3": "1 C at 1.27 Å and 1 H at 1.34 Å", "N1": "1 C at 1.17 Å and 1 Cu at 1.80 Å (C–N–Cu 175°)", "N2 and N3": "2 C at 1.34 to 1.35 Å (118° apart) and 1 Cu at 1.88 to 1.93 Å", "H1, H2, H3, H4, H5, H7, H8 and H9": "1 C at 1.08 Å", "H6": "2 O at 1.10 and 1.34 Å (179° apart)"}, "shortest_distances_of_other_pairs_Å": {"Cu–Cu": 3.88}, "lowest_mixture_of_other_formulas": [{"formula": "C", "share_of_atoms": 0.367}, {"formula": "NH4CH2O2N", "space_group": "Ibam", "share_of_atoms": 0.31, "formation_energy_eV_per_atom": -0.731, "structure_is_from": "the Materials Project"}, {"formula": "NH4HCO3", "space_group": "Pccn", "share_of_atoms": 0.242, "formation_energy_eV_per_atom": -0.965, "structure_is_from": "the Materials Project"}, {"formula": "Cu", "share_of_atoms": 0.065}, {"formula": "N2", "space_group": "P4_2/mnm", "share_of_atoms": 0.016, "formation_energy_eV_per_atom": -0.047, "structure_is_from": "the Materials Project"}], "energy_above_that_mixture_meV_per_atom": 237}, "structure": {"cell": {"a": 10.385, "b": 5.202, "c": 12.101, "beta": 106.74}, "sites": [["Cu", "2a", 0, 0.0662, 0], ["Cu", "2a", 0.3122, 0.4244, 0.1914], ["C", "2a", 0.124, 0.1694, 0.5699], ["C", "2a", 0.3196, 0.1082, 0.3823], ["C", "2a", 0.3657, 0.0842, 0.9626], ["C", "2a", 0.4682, 0.2455, 0.9514], ["C", "2a", 0.4687, 0.0103, 0.7817], ["C", "2a", 0.5184, 0.2098, 0.8575], ["C", "2a", 0.5243, 0.4473, 0.0399], ["C", "2a", 0.7934, 0.0609, 0.1426], ["C", "2a", 0.8044, 0.2894, 0.3273], ["C", "2a", 0.8532, 0.2605, 0.2323], ["C", "2a", 0.8531, 0.4871, 0.4044], ["C", "2a", 0.9544, 0.4262, 0.222], ["C", "2a", 0.9992, 0.3824, 0.8034], ["O", "2a", 0.4914, 0.4599, 0.13], ["O", "2a", 0.6103, 0.4009, 0.5141], ["O", "2a", 0.7059, 0.0847, 0.6645], ["O", "2a", 0.8281, 0.0532, 0.0517], ["N", "2a", 0.2012, 0.3283, 0.6143], ["N", "2a", 0.3717, 0.1486, 0.2938], ["N", "2a", 0.9476, 0.6522, 0.3925], ["H", "2a", 0.0771, 0.2495, 0.797], ["H", "2a", 0.2401, 0.2368, 0.3888], ["H", "2a", 0.3215, 0.1063, 0.033], ["H", "2a", 0.5086, 0.0261, 0.2099], ["H", "2a", 0.5966, 0.3314, 0.8436], ["H", "2a", 0.6526, 0.2585, 0.5821], ["H", "2a", 0.7276, 0.1631, 0.3406], ["H", "2a", 0.8141, 0.4813, 0.977], ["H", "2a", 0.9983, 0.4103, 0.1512]], "relaxed_in": "r²SCAN+rVV10", "before_relaxation": {"source": "a measured one from the Crystallography Open Database", "space_group": "Pc", "cell": {"a": 10.864, "b": 5.116, "c": 12.282, "beta": 104.53}, "sites": [["Cu", "2a", 0, 0.0696, 0], ["Cu", "2a", 0.3078, 0.4292, 0.1946], ["C", "2a", 0.1164, 0.1719, 0.5762], ["C", "2a", 0.3182, 0.0984, 0.392], ["C", "2a", 0.3593, 0.0846, 0.9659], ["C", "2a", 0.462, 0.2419, 0.9577], ["C", "2a", 0.4654, 0.006, 0.7951], ["C", "2a", 0.5149, 0.1905, 0.8634], ["C", "2a", 0.5181, 0.4454, 0.0458], ["C", "2a", 0.7876, 0.0538, 0.1478], ["C", "2a", 0.7954, 0.2893, 0.3254], ["C", "2a", 0.8408, 0.2587, 0.2364], ["C", "2a", 0.8427, 0.4967, 0.4081], ["C", "2a", 0.9396, 0.4141, 0.2277], ["C", "2a", 0.9874, 0.3892, 0.8128], ["O", "2a", 0.4734, 0.4728, 0.1277], ["O", "2a", 0.6116, 0.4215, 0.525], ["O", "2a", 0.6993, 0.0798, 0.6661], ["O", "2a", 0.8272, 0.0289, 0.065], ["N", "2a", 0.1894, 0.3225, 0.6212], ["N", "2a", 0.3681, 0.1488, 0.2974], ["N", "2a", 0.9376, 0.6525, 0.3918], ["H", "2a", 0.0577, 0.2905, 0.808], ["H", "2a", 0.2518, 0.2031, 0.4017], ["H", "2a", 0.3203, 0.1109, 0.0242], ["H", "2a", 0.503, 0.0224, 0.236], ["H", "2a", 0.583, 0.2879, 0.8522], ["H", "2a", 0.6328, 0.279, 0.5694], ["H", "2a", 0.7321, 0.1772, 0.3361], ["H", "2a", 0.8085, 0.4794, 0.9697], ["H", "2a", 0.9764, 0.394, 0.1675]]}}, "measured": ["Measured at an unlisted temperature: a = 10.864 Å, b = 5.116 Å, c = 12.282 Å and β = 104.53° (Amo-Ochoa et al., CrystEngComm, 2007; COD 7203068). The relaxed volume is 5.3% smaller. In the measured cell, the relaxed fractional coordinates put every atom but H within 0.17 Å of its measured place, and every H within 0.27 Å. A measured place of H is often rough, above all where it was found with X-rays, which hardly see H and put it too near the atom that it is bonded to. One Cu atom's nearest O in the measured crystal lies at 2.23 Å, and in the relaxed one those two lie 2.06 Å apart. One C atom's 2 nearest O in the measured crystal lie at a mean of 1.22 Å, and in the relaxed one the same atoms lie at a mean of 1.26 Å. Either the calculation or the measurement may be at fault, since published coordinates are often much less sure than the cell."], "notes_on_the_results": {"notes": ["DFT reaches this structure both by itself and after a learned potential has taken the relaxation's first steps. No distortion of lower symmetry was looked for, except any that an order of spins or orbitals brings, so the crystal may be unstable against one.", "Its volume ends 5% smaller than in the measured structure from which it began.", "The crystal's strongest bonds, judged by their lengths, formed layers before its relaxation, and now form a three-dimensional network. A bond that joins them, O–H, has shortened from 1.59 to 1.34 Å.", "No moments survive from a start with parallel spins.", "The band gap is direct, at the zone-boundary point k = (0.5, 0, 0). The valence bands are as high at Γ, to within 0.01 eV. Here k is in the reciprocal axes of the conventional cell."]}, "run_times": {"relaxation_and_ground_state": ["The learned potential PET-MAD, first guess at the structure, which DFT may not use (62 atoms): 44 s on 4 vCPUs (AMD EPYC).", "r²SCAN+rVV10 single point, 3 runs (62 atoms): from 21 s (16 k-points, spin-polarised) to 28 s (60 k-points) on 16 vCPUs (AMD EPYC), summing to 75 s.", "r²SCAN+rVV10 relaxation, 2 runs (62 atoms): 31 s (12 k-points, 10 steps) and 41 s (18 k-points, 11 steps) on 16 vCPUs (AMD EPYC).", "r²SCAN+rVV10 single point with band energies, 2 runs (62 atoms, 18 k-points): 27 s (bands at 21 k-points) and 45 s (bands at 62 k-points) on 16 vCPUs (AMD EPYC).", "Together these used 61 vCPU-minutes."]}}